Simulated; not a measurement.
{"formula": "CsScCl3", "space_group": "P6_3/mmc", "property": "magnetic ground state among collinear orders", "method": {"name": "r²SCAN+rVV10", "program": "dft", "known_error": "On oxides and halides that come out as metals without a U in our tests, it told rightly whether a magnet has a net moment or is an antiferromagnet in 25 of 44, and gave moments to 32 of 38 that have no magnetic order. Its competing phases and elements may have used one too. Put on one zero, their energies agreed within 0.13 meV per atom in nine of ten, but about one magnetic run in fifty ended in another state."}, "notes": ["The moments are spins alone, and a site's is that within a sphere whose radius is about 0.4 of its atom's shortest bond.", "The polarisation is averaged over about 0.1 eV.", "This is the lowest state found from seven collinear starts.", "Without a U, r²SCAN+rVV10 can turn an insulating oxide or halide with moments into a metal.", "r²SCAN+rVV10 can give a metal moments that are too large, or that the real one lacks, and can choose the wrong order."], "caution": "Some of these results are doubtful; see the notes after them.", "values": {"magnetic_order": "ferromagnetic", "kind_of_order_is_decided_in_this_method": false, "net_moment_μB_per_formula_unit": 0.19, "magnetisation_T": 0.016, "site_moments_μB": {"Sc": 0.12}, "spin_polarisation_at_fermi_level_percent": 45}, "structure": {"cell": {"a": 7.368, "c": 5.904}, "sites": [["Cs", "2c", "1/3", "2/3", 0.25], ["Sc", "2a", 0, 0, 0], ["Cl", "6h", 0.8345, 0.669, 0.25]], "relaxed_in": "r²SCAN+rVV10", "starting_structure": "a measured one from the Crystallography Open Database"}, "ground_state": {"method": "r²SCAN+rVV10", "program": "dft", "energy_above_hull_meV_per_atom": 4}, "notes_on_the_results": {"notes": ["Its moments are too faint for the states to be ranked, so the kind of order isn't decided."]}}